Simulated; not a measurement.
{"formula": "NaSmSe2", "space_group": "R-3m", "property": "point defect", "of": {"defect": "Fe on Sm's site"}, "method": {"name": "HSE06 supercell at one k-point, with the atoms held where r²SCAN+rVV10 left them after a search in PBEsol, and corrected for its size", "program": "VASP 6.6.1, with our DFT code for the band gap and the permittivities, and pydefect 0.10.1 for the correction", "known_error": "Twelve levels of V to Ni in five semiconductors, none an oxide or halide, lay 0.2 eV too near the valence band on average and up to 0.75."}, "notes": ["Charges from +3 to −3 were calculated, in a supercell of 48 atoms whose images lie 11.1 Å apart. There, at one mean-value k-point, away from Γ, VASP relaxed 39 defect structures with PBEsol, and then, with r²SCAN+rVV10, the best at each charge that the defect held. A relaxation stops, often at its first step in the second functional, once it is predicted to gain under 4 meV more in the first or 8 meV in the second, and that gain is counted. One that runs out of steps may have up to 50 meV left. The size correction (after Kumagai and Oba) uses a static permittivity of 9.2 to 16.2 by axis.", "Where Fe has a partly filled d or f shell, its levels are less sure, since its structures and spins come from semilocal functionals, and a hybrid too can misplace such a shell.", "Only the nearest neighbours are listed, so longer bonds may be left out.", "The remaining notes are on the crystal's structure and ground state.", "Sm is calculated as trivalent, with its 4f electrons held in the core, so their moment and levels are left out. Its PAW file is pslibrary's, regenerated with an added f projector that was set by agreement with VASP.", "Sm's empty 4f level may really lie below the conduction band, and narrow the gap.", "The gap in r²SCAN+rVV10 is usually too narrow, unless a real 4f level lies inside it."], "caution": "Some of these results are doubtful; see the notes after them.", "values": {"host_band_gap_eV": 2.54, "stable_charges": [1, 0, -1], "transition_levels": [{"charges": "+1/0", "above_valence_band_eV": 0.03, "below_conduction_band_eV": 2.51}, {"charges": "0/-1", "above_valence_band_eV": 0.98, "below_conduction_band_eV": 1.56}]}, "structure": {"cell": {"a": 4.191, "c": 20.617}, "sites": [["Na", "3a", 0, 0, 0], ["Sm", "3b", 0, 0, 0.5], ["Se", "6c", 0, 0, 0.2458]], "relaxed_in": "r²SCAN+rVV10", "starting_structure": "a calculated one from the Materials Project"}, "ground_state": {"method": "r²SCAN+rVV10", "program": "our DFT code", "energy_above_hull_meV_per_atom": 0, "magnetic_order_without_4f_moments": "none"}, "notes_on_the_results": {"notes": ["VASP then ran HSE06 on five of the defect's structures and on the perfect cell, with the atoms held. Those are the states that were stable in r²SCAN or might become so, with any other spin that lay lowest in PBEsol but that neither of the two could hold, and the hybrid hasn't tested any other charge. The valence-band top is the perfect cell's highest level, moved by r²SCAN's step from its k-point to the true top, and the gap of 2.5 eV is HSE06's by our DFT code. The 4f electrons of Sm are held in the core, so any band edge, level or trapping that they would bring is left out.", "As the Fermi level rises through the gap, the defect's charge goes from +1 to 0, then −1. (+1/0) lies 0.03 eV above the valence-band top and 2.51 eV below the conduction-band bottom. (0/−1) lies 0.98 eV above the valence-band top and 1.56 eV below the conduction-band bottom.", "Counting from the valence-band top, the study from r²SCAN+rVV10's energies, in the same gap, has (+1/0) at 0.23 eV; (0/−1) at 1.37 eV.", "At a charge of −1, with four unpaired electrons and 96% of the atoms' spin on one Fe, it has 6 Se at 2.77 to 2.80 Å, where Sm had 6 Se at 2.92 Å. At a charge of 0, with five unpaired electrons and 87% of the atoms' spin on one Fe, it has 6 Se at 2.70 Å, where Sm had 6 Se at 2.92 Å. At a charge of +1, with four unpaired electrons and 90% of the atoms' spin on one Fe, it has 6 Se at 2.51 to 2.85 Å, where Sm had 6 Se at 2.92 Å.", "The level (+1/0) lies so near the valence-band top that the charge +1 may not be stable. HSE06 often makes so wide a gap too narrow, by a few tenths of an eV or, in the widest, by over 2 eV, so levels may lie further from one edge or both than is given, and one just inside the true gap may be missed.", "The remaining notes are on the crystal's structure and ground state.", "An estimate puts this formula's other structure higher. It rests on a stored DFT result in VASP's r²SCAN+rVV10, shifted by a fit to the scale of our DFT code's r²SCAN+rVV10. Only the shift depends on a structure that a learned potential relaxed."]}, "run_times": {"this_property": ["Our DFT code, r²SCAN single point, 2 runs (4 atoms): 6 s (108 k-points) and 8 s (392 k-points) on 4 vCPUs (AMD EPYC).", "Our DFT code, r²SCAN single point with band energies, 3 runs (4 atoms): from 5 s (196 k-points, bands at 4 k-points) to 9 s (108 k-points, bands at 68 k-points) on 4 vCPUs (AMD EPYC), summing to 20 s.", "Our DFT code, HSE06 single point with band energies (4 atoms, 108 k-points, bands at 1 k-point): 18 s on 16 vCPUs (AMD EPYC).", "Our DFT code, r²SCAN DFPT Γ-point phonons, permittivity and Born charges with their ground state (4 atoms, 196 k-points, 256-point k-mesh for the field's response in a reduced basis, 1,944-point k-mesh for the sum of the electric susceptibility): 4.8 min on 4 vCPUs (AMD EPYC).", "pydefect, finite-size charge corrections, 45 runs: 2 to 4 s each on 4 vCPUs, summing to 1.9 min.", "Its runs, timed or not, include those on the perfect crystal, and the semilocal search for the defect's structures."]}}